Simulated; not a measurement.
{"formula": "RbCuZrTe3", "space_group": "P2_1/m", "property": "Bader charges", "method": {"name": "r²SCAN+rVV10, with Bader's analysis of the density", "program": "our DFT code", "known_error": "In our tests on over 100 crystals, our DFT code's and VASP's mean charges of an element differed by 0.01 e in the median, and by about 0.3 e at most, in perchlorates, where our DFT code's match a calculation with all the electrons."}, "notes": ["Sites are numbered by element in the order of the structure's list, and are given only where an element's atoms differ by 0.05 e or more.", "A Bader charge is not an oxidation state: in a salt it's usually smaller, and in an alloy it also counts how the atoms share the space.", "Our own script averages the atoms' charges, and gives any maximum of the density on a bond between two like atoms of a non-metal or metalloid to those atoms.", "The values leave out spin–orbit coupling.", "The remaining notes are on the crystal's structure and ground state.", "r²SCAN+rVV10 puts Cu's and Ag's filled d levels too high, so such a compound's gap is typically 0.6 to 1.1 eV too narrow, and can close.", "With spin–orbit coupling a gap in r²SCAN+rVV10 is usually too narrow, so it needn't be nearer the real one than the gap without."], "values": {"mean_charges_e": {"Rb": 0.79, "Cu": 0.17, "Zr": 1.81, "Te": -0.92}, "charges_of_unlike_sites_e": {"Te1": -0.91, "Te2": -0.8, "Te3": -1.05}, "mean_basin_volumes_Å3": {"Rb": 29.0, "Cu": 15.6, "Zr": 14.9, "Te": 42.4}}, "structure": {"cell": {"a": 8.998, "b": 4.158, "c": 10.886, "beta": 113.37}, "sites": [["Rb", "2e", 0.2302, 0.25, 0.2033], ["Cu", "2e", 0.4138, 0.25, 0.8935], ["Zr", "2e", 0.8006, 0.25, 0.3315], ["Te", "2e", 0.416, 0.25, 0.6552], ["Te", "2e", 0.7313, 0.25, 0.0547], ["Te", "2e", 0.9521, 0.25, 0.6302]], "relaxed_in": "r²SCAN+rVV10", "starting_structure": "a calculated one from the Open Quantum Materials Database"}, "ground_state": {"method": "r²SCAN+rVV10", "program": "our DFT code", "energy_above_hull_meV_per_atom": 0, "magnetic_order": "none"}, "run_times": {"this_property": ["Our DFT code, r²SCAN+rVV10 single point with Bader charges (12 atoms, 120 k-points): 22 s on 16 vCPUs (Intel Xeon)."]}}